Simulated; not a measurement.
{"formula": "Ca3BiMn4O12", "space_group": "Pm", "property": "magnetic moments under pressure", "method": {"name": "r²SCAN+U (U = 1.7 eV on Mn), from cells of slightly less and more volume with the shape and atoms relaxed, at 0 K", "program": "dft", "known_error": "In our tests of r²SCAN on three strongly magnetic metals, the net moment's fall with pressure was within 12% of the measured one in two of them, but three times too small in YFe₂, and in 29 crystals whose d ln m/d ln V was 1 or more, another meta-GGA found no magnetic order in half, and typically differed by a factor of two in the rest."}, "notes": ["The values leave out spin–orbit coupling.", "The remaining notes are on the crystal's structure and ground state.", "r²SCAN+U can choose the wrong magnetic order, or give one to a crystal that really has none."], "caution": "The crystal's structure or ground state is in some doubt; see the notes after the results.", "structure": {"cell": {"a": 5.32, "b": 7.525, "c": 5.385, "beta": 89.88}, "sites": [["Ca", "1a", 0, 0, 0], ["Ca", "1a", 0.4833, 0, 0.5007], ["Ca", "1b", 0.5004, 0.5, 0.5841], ["Bi", "1b", 0.9832, 0.5, 0.0901], ["Mn", "2c", 0.4903, 0.2459, 0.0407], ["Mn", "2c", 0.9933, 0.2458, 0.5441], ["O", "1a", 0.5668, 0, 0.062], ["O", "1a", 0.9152, 0, 0.5587], ["O", "1b", 0.0653, 0.5, 0.5239], ["O", "1b", 0.4196, 0.5, 0.0255], ["O", "2c", 0.201, 0.2123, 0.252], ["O", "2c", 0.2815, 0.2104, 0.7532], ["O", "2c", 0.706, 0.2909, 0.3268], ["O", "2c", 0.78, 0.2866, 0.8288]], "relaxed_in": "r²SCAN+U (U = 1.7 eV on Mn)", "starting_structure": "a calculated one from the Materials Project"}, "values": {"log_moment_slope_with_log_volume": 0.62, "hydrostatic_bulk_modulus_GPa": 179}, "ground_state": {"method": "r²SCAN+U", "program": "dft", "energy_above_hull_meV_per_atom": 20, "magnetic_order": "ferromagnetic"}, "notes_on_the_results": {"notes": ["With 2% less and more volume (steps of 0.02 in ln V), and the shape and atoms relaxed, in the same magnetic order, the pressure changes by +3.75 and −3.39 GPa, which is a bulk modulus of 179 GPa. Each 1% of volume changes a by 0.30%, b by 0.30% and c by 0.39%, and the angles too.", "The integral of the spin density's size, which is 0.73 μB per atom, changes by −1.16% when squeezed and by +1.30% when stretched, so d ln m/d ln V is 0.62. The net moment doesn't change.", "The remaining notes are on the crystal's structure and ground state.", "The crystal comes out as a metal with its U, which suits insulators: a U favours moments, and an order of charges or orbitals that would open a gap can be missed."]}, "run_times": {"this_property": ["r²SCAN+U relaxation in a fixed cell, 9 runs (20 atoms, 420 k-points, spin-polarised): from 99 s (2 steps) to 3.2 min (5 steps) on 16 vCPUs (AMD EPYC), summing to 20 min."]}}